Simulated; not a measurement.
{"formula": "Ba2MgAu6Al", "space_group": "R-3m", "property": "orbital make-up of the electronic states", "method": {"name": "r²SCAN, with Löwdin's projections of the states", "program": "our DFT code", "known_error": "In our tests on 61 crystals, our DFT code and VASP agreed within 0.05 eV on a centre and 1 point on a share nine times in ten, but another choice of orbitals often changes a share by 10 to 60% of itself, and typically moves a centre by 0.1 eV, or by 0.3 for an early metal's d and 0.7 for a metal's p."}, "notes": ["Our DFT code projects the states on free atoms' orbitals, made orthogonal by Löwdin's method, and our own script averages over energy, so counts and shares are approximate.", "A shell's centre is the mean energy of the middle 80% of its filled states, over all its element's atoms, and its marks are the means around their 10% and 90% points. Its count includes its share of the bonds, so a formally empty shell has one too.", "Energies are from the Fermi level, and states are counted down to −12 eV, or −17 for Ba 5p and Al 3p. A shell may have gaps between its marks, so its centre is a mean and needn't be a level. Weight in a distant band can pull a mark far out, and the centre too.", "Densities of states are of both spins, and are converged to about 5%, except beside narrow peaks and in dips. Those at the Fermi level are averaged over about 0.1 eV, so beside a steep edge they take in its tail.", "The empty d shell of Ba is projected on for the shares, and not for the counts.", "The d shell of Ba is wide enough to take in part of the neighbours' states, so its weight at the Fermi level can be too high.", "These states are calculated without spin–orbit coupling, which would split Au 5d and Ba 5p."], "caution": "Some of these results are doubtful; see the notes after them.", "structure": {"cell": {"a": 6.893, "c": 18.303}, "sites": [["Ba", "6c", 0, 0, 0.2829], ["Mg", "3a", 0, 0, 0], ["Au", "18h", 0.1384, 0.8616, 0.1147], ["Al", "3b", 0, 0, 0.5]], "relaxed_in": "r²SCAN", "starting_structure": "a calculated one from the Alexandria database"}, "values": {"filled_shells": {"Ba 5p": {"electrons_per_atom": 6.0, "centre_eV": -14.23, "lower_mark_eV": -14.3, "upper_mark_eV": -14.1}, "Au 5d": {"electrons_per_atom": 9.8, "centre_eV": -4.67, "lower_mark_eV": -6.0, "upper_mark_eV": -3.5}, "Al 3p": {"electrons_per_atom": 2.8, "centre_eV": -3.5, "lower_mark_eV": -6.9, "upper_mark_eV": -0.7}}, "states_at_the_fermi_level_per_eV_per_atom": 0.4, "mean_states_per_eV_per_atom_in_ranges_from_the_fermi_level": {"−1.5 to 0 eV": 0.28, "−0.3 to 0 eV": 0.43, "0 to 0.3 eV": 0.37, "0 to 1.5 eV": 0.48}, "shares_at_the_fermi_level_percent": {"Ba 5d": 30, "Al 3p": 10, "Au 5d": 8, "the rest": 51}, "states_at_the_fermi_level_per_eV_per_atom_of_its_element": {"Ba 5d": 0.61, "Au 5d": 0.056, "Al 3p": 0.4}}, "ground_state": {"method": "r²SCAN", "program": "our DFT code", "energy_above_hull_meV_per_atom": 83, "magnetic_order": "none"}, "notes_on_the_results": {"notes": ["Within 1.5 eV of the Fermi level the density of states, per eV and atom and averaged over about 0.1 eV, is highest (0.68) at +1.05 eV. Within 1.5 eV of the Fermi level it is lowest (0.18) at −0.75 eV.", "The rest of the states lies in shells that aren't named, such as most elements' outer s, or in no orbital, as between the atoms. At the Fermi level it is so large that the named shells are a poor description. Most metals' empty p shells aren't projected on, so their neighbours' counts and shares take in part of that weight."]}, "run_times": {"this_property": ["Our DFT code, r²SCAN single point with density of states, 2 runs (10 atoms, 6×6×6 k-mesh, 12×12×12 k-mesh for the density of states): 18 to 20 s each on 16 vCPUs (AMD EPYC).", "Of these, the runs added for the analysis of the shells (methods run: r²SCAN) used 4.8 vCPU-minutes.", "Of these, the runs added for the analysis of the Fermi level (methods run: r²SCAN) used 5.3 vCPU-minutes.", "A calculation may also rest on runs that weren't added for it."]}}